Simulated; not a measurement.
{"series": "Guests put into the same voids of amorphous Cu₅₀Ta₅₀, in which only the guest changes", "guest": "Ge", "host": "amorphous Cu₅₀Ta₅₀", "what": "One extra Ge atom, put in turn into each cell's roomiest void and the roomiest that lies 4.5 Å or more from that, and the lowest way that was found out of the place in which it comes to rest. That can be the site of a host atom, which it has pushed away. These are single hops, often uphill or with neighbours moving too, and not a path across the film.", "method": "Plane-wave PAW DFT in our DFT code, in neutral cells at the host's own lattice, with a Gaussian smearing of 0.1 eV and no vibrational terms. r²SCAN relaxed the atoms to about 0.025 eV/Å, and ran climbing-image elastic bands to 0.06, at the one k-point (¼, ¼, ¼) and without the program's default test that a top has only one unstable direction. Its energies are single points with a search for lower electronic states, on a shifted 2×2×2 mesh, with a smooth cutoff centred on 510 eV, and are extrapolated to no smearing. PBEsol and RPBE have the same structures, scaled to the host's volume in that functional, with no relaxation or search of their own, so a very low barrier can come out negative. They start from r²SCAN's state, or for a foreign guest from V to Ni afresh, with a moment on it.", "search": "The learned potential PET-MAD-S 1.6 let the guest fall, up to six times, to any lower state that it found within 2 Å or behind a barrier under 0.3 eV. It then pulled it in up to 16 directions until it rested in a well 2 Å or more away, and relaxed up to six of those paths. r²SCAN ran up to four of the lowest. From r²SCAN's start, another learned potential then made bands to up to 32 points around the guest, and r²SCAN ran up to three of the lowest. Where r²SCAN met a lower start, both searches proposed again from there, for up to six rounds in all. r²SCAN's lowest band from the last start that moves the guest 1.8 Å or more is given, with any that ends in a well preferred.", "definitions": "The solution energy is the cell's with the guest, less the host's and that of an atom of the guest's element. Where the host relaxed to a lower state once the guest was taken out, that state is the reference (host_settled_by_eV). The barrier is the path's top over its start, and the top over the element is the sum of those two. Any settling of the glass along the path counts in its top and end. An element's reference is its crystal, relaxed in each functional: diamond-type Ge. A rate is (kT/h) exp(−barrier/kT), with that prefactor assumed, for a guest that is already at the start. It ignores the hop back, and so is no rate of diffusion. Neighbours lie within 0.45 Å of the sum of the two covalent radii. Charges and volumes are Bader's, and are null where the program warned of unstable basins at or beside the guest, and for Be, whose charges proved erratic. Moments are Hirshfeld's, and in a host that is otherwise no magnet a small one on the cell alone may be an artefact. atoms_near lists those within 3.6 Å of the guest, by their x, y and z from it in Å. band is at the one k-point, and gives each image's distance of the guest from its start in Å, and its energy in eV. Of the other bands, an unfinished one was usually stopped as too high, so its top is no saddle, and one to no well ends under 0.05 eV below its top. band's_warnings are the program's own codes. estimated_change_at_a_relaxed_volume_eV comes from the pressures and the bulk modulus, and isn't included in any value.", "lab_check": "This missed its check. In 16 scored cases in glasses of metals alone, the main method's mean barrier was on average 48% from the measured activation energy of diffusion (Hahn et al., 1987; Dörner and Mehrer, 1991; Sharma et al., 1994; Faupel et al., 2003; Rigoni et al., 2024), and too low in all, where our mark was 20%. So these single hops' barriers and rates shouldn't be taken for those of long-range diffusion. Changes between guests in one glass were off by a mean of 0.18 eV, or 65% of their measured size, and 8 of the 8 over 0.3 eV had the right sign. Ag's mean barrier in CuZr was 32% over a doubtful measurement that we had set aside beforehand. No solution energy was checked.", "known_errors": "Sites differ, so in nitrides and carbides a case's mean solution energy has a standard error of about 0.24 eV (34% of its typical size), and its mean barrier one of 0.23 eV (18%). In other hosts those are 0.16 eV (26%) and 0.18 eV (16%). A missed path leaves a barrier too high, and a missed site leaves a solution energy too high and usually its barrier too low. A settling of the glass that no run exposed counts as binding, and leaves a solution energy too low. The later rounds of the search lowered the first round's top by over 0.1 eV in 161 of 791 voids. In 5% of hops the motion across the top is chiefly the host's, so the barrier of the guest's own step may differ. In 15 cases, a search twice as hard from another seed moved 90 solution energies by a mean of 0.24 eV (31% of their mean size): 22 down and 14 up by over 0.1 eV, and at worst by 2.0. It moved 88 barriers by a mean of 0.29 eV (22% of their mean size): 22 down and 24 up by over 0.1 eV, and at worst by 2.5. It moved those 15 cases' mean barriers by a mean of 0.16 eV (12% of their mean size). Going from the one k-point to the mesh moved 1309 barriers of voids and vacancies by a mean of 0.05 eV (5% of their mean size), and a 3×3×3 mesh then moved 16 voids' barriers by a mean of 0.02 eV (1% of their mean size). VASP's r²SCAN, on the same structures, differed from 23 barriers by a mean of 0.005 eV (0.5% of their mean size). The test of a top's order left 13 voids' barriers unchanged, 12 of them in metallic glasses. Three more, in trial cells of nitrides, gave no comparison, as the repeat found a lower start. No larger cell was tried.", "the_host": {"cells": "3 periodic cells with no surface, chosen from four or five for a low energy and no strong Bragg peak, though so small a cell can be partly ordered or demixed. Learned potentials quenched them from the melt (NEP89, under 1 GPa, at about 2 K/ps; PET-MAD-S 1.6 at about 50 K/ps). The learned PET-MAD-S 1.6 annealed each briefly and kept whichever of 550 or more local disturbances, swaps of unlike atoms among them, lowered it, and r²SCAN relaxed it to about zero stress. Such a glass can still settle further, and a deposited film can be more porous, less pure or crystalline.", "atoms_in_a_cell": {"Cu": 50, "Ta": 50}, "in_r²SCAN_without_spin": {"density_g_cm3": 13.54, "one_cell's_rough_bulk_modulus_GPa": 190, "states_at_the_Fermi_level_per_eV_and_atom": 0.66}}, "over_the_voids": {"solution_energy_eV": {"count": 6, "mean": {"PBEsol": -0.34, "RPBE": -0.13}, "r²SCAN's_range": [-0.62, 0.21], "r²SCAN's_standard_error": 0.15, "methods'_agreement_beyond_0.05_eV": {"on_each_member's_sign": {"agree": 4, "disagree": 0, "too_close_to_tell": 2}, "on_each_pair's_order": {"agree": 14, "disagree": 1}}}, "barrier_eV": {"count": 6, "mean": {"r²SCAN": 0.88, "PBEsol": 0.86, "RPBE": 0.75}, "r²SCAN's_range": [1.24], "r²SCAN's_standard_error": 0.14, "methods'_agreement_beyond_0.05_eV": {"on_each_member's_sign": {"agree": 6, "disagree": 0}, "on_each_pair's_order": {"agree": 13, "disagree": 0, "too_close_to_tell": 2}}}, "top_over_the_element_eV": {"count": 6, "mean": {"r²SCAN": 0.66, "PBEsol": 0.53, "RPBE": 0.62}, "r²SCAN's_range": [0.33, 1.46], "methods'_agreement_beyond_0.05_eV": {"on_each_member's_sign": {"agree": 6, "disagree": 0}, "on_each_pair's_order": {"agree": 10, "disagree": 1, "too_close_to_tell": 4}}}}, "voids": [{"cell": 1, "solution_energy_eV": {"r²SCAN": 0.21, "PBEsol": 0.06, "RPBE": 0.21}, "barrier_eV": {"r²SCAN": 1.24, "PBEsol": 1.29, "RPBE": 1.13}, "top_over_the_element_eV": {"r²SCAN": 1.46, "PBEsol": 1.35, "RPBE": 1.34}, "end_over_start_eV": {"r²SCAN": 0.43, "PBEsol": 0.44, "RPBE": 0.34}, "log10_of_the_hop's_rate_per_s": {"100 °C": {"r²SCAN": -3.9, "PBEsol": -4.6, "RPBE": -2.4, "spread": 2.2}, "400 °C": {"r²SCAN": 3.9, "PBEsol": 3.5, "RPBE": 4.7, "spread": 1.2}}, "in_r²SCAN": {"start's_distance_from_the_void_Å": 0.6, "at_the_start": {"neighbours": {"Cu": {"count": 5, "shortest_Å": 2.28, "mean_Å": 2.35}, "Ta": {"count": 4, "shortest_Å": 2.61, "mean_Å": 2.87}}, "charge_e": -0.44, "volume_Å³": 15.2, "moment_μB": 0.0, "atoms_near": "Cu 2.08 0.86 0.31; Cu 0.01 0.55 2.21; Cu -1.53 0.14 -1.69; Cu -0.98 -1.78 1.35; Cu -1.50 1.90 0.34; Ta -0.09 -2.26 -1.30; Ta 1.24 0.61 -2.33; Ta -2.89 -0.08 0.75; Cu 2.58 -1.29 -0.96; Cu -0.24 2.82 -1.34; Ta 2.13 -1.50 1.84; Ta 0.74 3.08 1.28"}, "host_atoms_displaced_over_1_Å_at_the_start": {"Cu": 4, "Ta": 2}, "rise_in_the_cell's_pressure_on_insertion_GPa": 2.06, "estimated_change_at_a_relaxed_volume_eV": {"solution_energy": -0.1, "barrier": -0.05}, "at_the_top": {"neighbours": {"Cu": {"count": 6, "shortest_Å": 2.28, "mean_Å": 2.53}, "Ta": {"count": 4, "shortest_Å": 2.6, "mean_Å": 2.75}}, "charge_e": -0.47, "volume_Å³": 15.5, "moment_μB": 0.0, "atoms_near": "Cu -0.95 1.56 1.37; Cu -0.89 -2.05 -0.73; Cu 0.47 2.31 -0.33; Ta 2.10 0.06 -1.53; Cu -0.12 1.14 -2.35; Ta 1.15 -2.30 0.60; Cu 2.43 0.17 1.14; Ta -2.10 -0.66 1.67; Cu 0.62 -0.19 2.79; Ta -2.45 1.59 -0.70; Cu 0.25 -1.45 -2.66; Cu -2.05 -0.57 -2.64; Cu -3.10 -1.29 -0.70; Cu -0.46 -2.45 2.51"}, "moving_most_across_the_top": "Cu, 2.3 Å from the guest", "at_the_end": {"neighbours": {"Cu": {"count": 6, "shortest_Å": 2.45, "mean_Å": 2.56}, "Ta": {"count": 4, "shortest_Å": 2.6, "mean_Å": 2.71}}, "charge_e": -0.53, "volume_Å³": 16.0, "moment_μB": 0.0}, "jump_Å": 2.05, "neighbours_left_behind": 5, "other_atoms_that_moved_over_1_Å": ["Cu 3.0", "Ta 1.4"], "band": [[0.0, 0.0], [0.5, 0.07], [0.8, 0.14], [0.9, 0.59], [1.1, 1.13], [1.4, 1.35], [1.7, 1.2], [1.8, 0.99], [1.9, 0.75], [2.0, 0.61], [2.0, 0.53]], "other_bands'_tops_eV": ["0.87 (to no well)", "1.56 (unfinished)", "1.74 (unfinished)", "1.78 (unfinished)", "1.91 (unfinished)"], "moved_with_spin": false, "rise_in_the_cell's_pressure_from_start_to_top_GPa": 0.49}}, {"cell": 1, "solution_energy_eV": {"r²SCAN": -0.39, "RPBE": -0.34}, "barrier_eV": {"r²SCAN": 1.03, "PBEsol": 1.02, "RPBE": 0.86}, "top_over_the_element_eV": {"r²SCAN": 0.64, "PBEsol": 0.52, "RPBE": 0.52}, "end_over_start_eV": {"r²SCAN": 0.87, "PBEsol": 0.89, "RPBE": 0.81}, "log10_of_the_hop's_rate_per_s": {"100 °C": {"r²SCAN": -1.0, "PBEsol": -0.8, "RPBE": 1.2, "spread": 2.2}, "400 °C": {"r²SCAN": 5.4, "PBEsol": 5.5, "RPBE": 6.7, "spread": 1.3}}, "in_r²SCAN": {"start's_distance_from_the_void_Å": 0.6, "at_the_start": {"neighbours": {"Cu": {"count": 4, "shortest_Å": 2.36, "mean_Å": 2.51}, "Ta": {"count": 6, "shortest_Å": 2.48, "mean_Å": 2.75}}, "charge_e": -0.81, "volume_Å³": 16.2, "moment_μB": 0.0, "atoms_near": "Cu -1.62 1.20 -1.23; Cu 0.90 -0.95 2.03; Cu 0.51 2.34 -0.59; Ta 1.91 -1.52 -0.49; Ta -0.98 1.48 1.87; Ta -2.56 -0.74 0.47; Ta -0.62 -1.40 -2.27; Cu 0.74 0.89 -2.56; Ta -0.44 -2.91 0.28; Ta 1.97 1.45 1.80; Cu 2.64 1.18 -1.13"}, "host_atoms_displaced_over_1_Å_at_the_start": {"Ta": 1}, "rise_in_the_cell's_pressure_on_insertion_GPa": 1.91, "estimated_change_at_a_relaxed_volume_eV": {"solution_energy": -0.09, "barrier": -0.05}, "at_the_top": {"neighbours": {"Cu": {"count": 1, "shortest_Å": 2.24, "mean_Å": 2.24}, "Ta": {"count": 7, "shortest_Å": 2.49, "mean_Å": 2.75}}, "charge_e": -0.95, "volume_Å³": 17.5, "moment_μB": 0.0, "atoms_near": "Cu 1.64 0.56 1.41; Ta -2.40 0.55 -0.37; Ta 2.05 0.51 -1.35; Ta 0.05 -2.32 -1.08; Ta -1.21 0.03 2.35; Ta -0.40 2.61 0.96; Ta -0.21 -0.12 -3.04; Cu -0.12 -2.49 1.86; Cu -1.03 2.29 -1.97; Ta 2.40 -1.86 1.07; Ta -2.67 -2.31 0.54"}, "moving_most_across_the_top": "the guest", "at_the_end": {"neighbours": {"Cu": {"count": 2, "shortest_Å": 2.24, "mean_Å": 2.35}, "Ta": {"count": 7, "shortest_Å": 2.47, "mean_Å": 2.77}}, "charge_e": -0.93, "volume_Å³": 16.9, "moment_μB": 0.0}, "jump_Å": 2.36, "neighbours_left_behind": 5, "other_atoms_that_moved_over_1_Å": ["Ta 1.0"], "band": [[0.0, 0.0], [0.3, 0.13], [0.6, 0.24], [0.8, 0.49], [1.2, 0.88], [1.6, 1.03], [2.0, 0.92], [2.4, 0.83]], "other_bands'_tops_eV": ["1.03", "1.40", "1.40", "1.55 (unfinished)"], "proposed_paths_that_gave_no_band": 1, "moved_with_spin": false, "rise_in_the_cell's_pressure_from_start_to_top_GPa": 0.5}}, {"cell": 2, "barrier_eV": {"PBEsol": 0.31, "RPBE": 0.17}, "end_over_start_eV": {"PBEsol": 0.25, "RPBE": 0.12}, "log10_of_the_hop's_rate_per_s": {"100 °C": {"r²SCAN": 8.5, "PBEsol": 8.7, "RPBE": 10.6, "spread": 2.1}, "400 °C": {"r²SCAN": 10.7, "PBEsol": 10.8, "RPBE": 11.9, "spread": 1.2}}, "in_r²SCAN": {"start's_distance_from_the_void_Å": 0.1, "at_the_start": {"neighbours": {"Cu": {"count": 8, "shortest_Å": 2.26, "mean_Å": 2.4}, "Ta": {"count": 1, "shortest_Å": 2.89, "mean_Å": 2.89}}, "charge_e": -0.11, "volume_Å³": 13.9, "moment_μB": 0.0, "atoms_near": "Cu -1.49 -0.68 1.56; Cu 0.72 1.75 -1.27; Cu -1.97 -0.05 -1.30; Cu 0.88 -1.35 1.72; Cu 1.82 -0.74 -1.42; Cu 2.29 0.73 0.46; Cu -0.36 -1.95 -1.55; Cu 0.34 1.44 2.06; Ta -1.80 2.25 0.20; Cu -0.33 0.05 -3.11; Cu 1.60 -2.74 -0.16; Ta -0.83 -3.37 0.89"}, "host_atoms_displaced_over_1_Å_at_the_start": {}, "rise_in_the_cell's_pressure_on_insertion_GPa": 1.71, "estimated_change_at_a_relaxed_volume_eV": {"solution_energy": -0.07, "barrier": -0.03}, "at_the_top": {"neighbours": {"Cu": {"count": 9, "shortest_Å": 2.26, "mean_Å": 2.47}, "Ta": {"count": 1, "shortest_Å": 3.33, "mean_Å": 3.33}}, "charge_e": 0.0, "volume_Å³": 14.4, "moment_μB": 0.0, "atoms_near": "Cu -1.48 -1.56 -0.70; Cu -0.54 2.24 -0.12; Cu 2.25 0.33 0.51; Cu 0.63 -2.13 0.76; Cu 1.18 1.13 -1.76; Cu -0.35 -0.67 2.46; Cu 0.81 1.51 2.02; Cu -1.39 0.50 -2.20; Cu -2.69 0.62 -0.16; Cu 0.30 -0.94 -2.99; Ta 2.66 -1.67 -1.10; Cu 0.35 -2.96 -1.52; Cu -2.64 -0.05 2.18"}, "moving_most_across_the_top": "the guest", "at_the_end": {"neighbours": {"Cu": {"count": 9, "shortest_Å": 2.28, "mean_Å": 2.51}, "Ta": {"count": 1, "shortest_Å": 2.82, "mean_Å": 2.82}}, "charge_e": -0.15, "volume_Å³": 14.7, "moment_μB": 0.0}, "jump_Å": 2.09, "neighbours_left_behind": 5, "other_atoms_that_moved_over_1_Å": ["Cu 2.0"], "band": [[0.0, 0.0], [0.2, 0.12], [0.5, 0.29], [0.6, 0.22], [0.5, 0.1], [0.6, 0.06], [1.0, 0.26], [1.5, 0.33], [2.2, 0.21], [2.3, 0.19], [2.1, 0.17]], "band's_warnings": ["neb_end_point"], "other_bands'_tops_eV": ["0.40", "0.40", "0.40", "0.67 (unfinished)", "1.15 (unfinished)"], "moved_with_spin": false, "rise_in_the_cell's_pressure_from_start_to_top_GPa": 0.29}}, {"cell": 2, "solution_energy_eV": {"r²SCAN": -0.13, "PBEsol": -0.23, "RPBE": 0.02}, "barrier_eV": {"r²SCAN": 0.66, "PBEsol": 0.72, "RPBE": 0.71}, "top_over_the_element_eV": {"r²SCAN": 0.53, "RPBE": 0.74}, "end_over_start_eV": {"r²SCAN": -0.53, "PBEsol": -0.45, "RPBE": -0.42}, "log10_of_the_hop's_rate_per_s": {"100 °C": {"r²SCAN": 4.0, "PBEsol": 3.2, "RPBE": 3.2, "spread": 0.8}, "400 °C": {"r²SCAN": 8.2, "PBEsol": 7.8, "RPBE": 7.8, "spread": 0.4}}, "in_r²SCAN": {"start's_distance_from_the_void_Å": 2.5, "at_the_start": {"neighbours": {"Cu": {"count": 5, "shortest_Å": 2.25, "mean_Å": 2.48}, "Ta": {"count": 5, "shortest_Å": 2.61, "mean_Å": 2.81}}, "charge_e": -0.59, "volume_Å³": 16.0, "moment_μB": 0.0, "atoms_near": "Cu -0.51 1.96 0.99; Cu -1.58 -0.66 -1.62; Cu 2.14 -1.10 0.05; Cu 1.14 0.52 2.17; Ta -0.69 -2.38 0.81; Ta 1.33 0.11 -2.26; Ta -2.47 0.30 1.32; Ta 2.26 1.69 -0.01; Cu 0.51 -2.32 -1.62; Ta -2.06 2.12 -1.23; Ta -0.68 -0.97 3.38"}, "host_atoms_displaced_over_1_Å_at_the_start": {}, "rise_in_the_cell's_pressure_on_insertion_GPa": 1.85, "estimated_change_at_a_relaxed_volume_eV": {"solution_energy": -0.09, "barrier": -0.01}, "at_the_top": {"neighbours": {"Cu": {"count": 3, "shortest_Å": 2.17, "mean_Å": 2.45}, "Ta": {"count": 6, "shortest_Å": 2.51, "mean_Å": 2.8}}, "charge_e": -0.67, "volume_Å³": 16.7, "moment_μB": 0.0, "atoms_near": "Cu 1.67 -0.24 1.37; Cu -0.16 1.09 -1.95; Ta -2.51 -0.11 0.11; Ta -0.57 -2.69 -0.39; Ta -0.59 -1.52 2.27; Ta 2.44 1.05 -1.00; Cu 2.20 -1.64 -1.00; Ta 0.99 2.63 0.84; Ta -1.20 1.33 2.33; Cu -1.44 -0.93 -2.55; Ta 1.38 -0.50 -3.22"}, "moving_most_across_the_top": "the guest", "at_the_end": {"neighbours": {"Cu": {"count": 3, "shortest_Å": 2.28, "mean_Å": 2.39}, "Ta": {"count": 6, "shortest_Å": 2.57, "mean_Å": 2.71}}, "charge_e": -0.9, "volume_Å³": 16.6, "moment_μB": 0.0}, "jump_Å": 2.09, "neighbours_left_behind": 5, "other_atoms_that_moved_over_1_Å": ["Cu 2.4"], "band": [[0.0, 0.0], [0.5, 0.07], [0.7, 0.33], [0.8, 0.43], [1.2, 0.58], [1.6, 0.47], [1.9, 0.19], [2.1, -0.07], [2.1, -0.3], [2.1, -0.45], [2.1, -0.55]], "other_bands'_tops_eV": ["0.89 (unfinished)", "0.93 (unfinished)", "1.35 (unfinished)", "1.77 (unfinished)"], "moved_with_spin": false, "rise_in_the_cell's_pressure_from_start_to_top_GPa": 0.14}}, {"cell": 3, "took_the_site_of_a_host_atom": "Cu", "solution_energy_eV": {"r²SCAN": -0.55, "PBEsol": -0.64, "RPBE": -0.44}, "barrier_eV": {"r²SCAN": 0.88, "PBEsol": 0.81, "RPBE": 0.7}, "top_over_the_element_eV": {"r²SCAN": 0.33, "PBEsol": 0.17, "RPBE": 0.26}, "end_over_start_eV": {"r²SCAN": 0.56, "PBEsol": 0.59}, "log10_of_the_hop's_rate_per_s": {"100 °C": {"r²SCAN": 1.0, "PBEsol": 2.0, "RPBE": 3.5, "spread": 2.5}, "400 °C": {"r²SCAN": 6.6, "PBEsol": 7.1, "RPBE": 7.9, "spread": 1.3}}, "in_r²SCAN": {"start's_distance_from_the_void_Å": 3.7, "at_the_start": {"neighbours": {"Cu": {"count": 5, "shortest_Å": 2.3, "mean_Å": 2.45}, "Ta": {"count": 5, "shortest_Å": 2.62, "mean_Å": 2.8}}, "charge_e": -0.64, "volume_Å³": 16.0, "moment_μB": 0.0, "atoms_near": "Cu -0.01 -1.63 -1.63; Cu -1.27 -0.04 2.09; Cu 1.36 -1.19 1.69; Cu -1.40 -2.04 0.41; Cu 1.24 1.54 -1.60; Ta -0.83 2.44 0.41; Ta 2.00 1.56 0.95; Ta -1.64 0.74 -2.14; Ta 2.59 -0.88 -0.72; Ta -3.03 0.11 0.16; Cu 1.02 -0.25 -3.32; Ta 1.18 -3.35 -0.18"}, "host_atoms_displaced_over_1_Å_at_the_start": {"Cu": 2}, "rise_in_the_cell's_pressure_on_insertion_GPa": 1.84, "estimated_change_at_a_relaxed_volume_eV": {"solution_energy": -0.08, "barrier": -0.03}, "at_the_top": {"neighbours": {"Cu": {"count": 5, "shortest_Å": 2.31, "mean_Å": 2.5}, "Ta": {"count": 5, "shortest_Å": 2.59, "mean_Å": 2.97}}, "charge_e": -0.44, "volume_Å³": 16.6, "moment_μB": 0.0, "atoms_near": "Cu -1.84 -0.54 1.28; Cu 1.70 -1.54 0.52; Cu 0.42 -1.16 -2.12; Cu -1.12 -2.18 -0.56; Ta -0.57 2.41 -0.76; Ta 2.26 1.40 -0.15; Cu 1.82 0.32 2.16; Ta -2.81 -0.02 -0.98; Ta -0.08 -1.31 3.01; Cu 1.47 1.28 -2.66; Ta -0.90 1.51 2.82; Ta -1.34 0.56 -3.25; Cu 0.22 -3.41 1.05"}, "moving_most_across_the_top": "the guest", "at_the_end": {"neighbours": {"Cu": {"count": 4, "shortest_Å": 2.26, "mean_Å": 2.39}, "Ta": {"count": 4, "shortest_Å": 2.56, "mean_Å": 2.66}}, "charge_e": -0.63, "volume_Å³": 16.2, "moment_μB": 0.0}, "jump_Å": 2.16, "neighbours_left_behind": 5, "other_atoms_that_moved_over_1_Å": ["Cu 1.9", "Cu 1.6"], "band": [[0.0, 0.0], [0.1, 0.07], [0.5, 0.37], [0.9, 0.77], [1.1, 0.84], [1.4, 0.75], [1.7, 0.59], [1.9, 0.56], [1.9, 0.57], [2.1, 0.53], [2.2, 0.5]], "other_bands'_tops_eV": ["0.85", "0.85", "1.06 (unfinished)", "1.06 (unfinished)", "1.12 (unfinished)"], "moved_with_spin": false, "rise_in_the_cell's_pressure_from_start_to_top_GPa": 0.31}}, {"cell": 3, "took_the_site_of_a_host_atom": "Cu", "solution_energy_eV": {"r²SCAN": -0.62, "PBEsol": -0.72, "RPBE": -0.52}, "barrier_eV": {"r²SCAN": 1.12, "PBEsol": 1.04, "RPBE": 0.92}, "top_over_the_element_eV": {"r²SCAN": 0.5, "RPBE": 0.41}, "end_over_start_eV": {"PBEsol": 0.41, "RPBE": 0.42}, "log10_of_the_hop's_rate_per_s": {"100 °C": {"r²SCAN": -2.3, "PBEsol": -1.2, "RPBE": 0.4, "spread": 2.7}, "400 °C": {"r²SCAN": 4.7, "PBEsol": 5.3, "RPBE": 6.2, "spread": 1.5}}, "in_r²SCAN": {"start's_distance_from_the_void_Å": 1.4, "at_the_start": {"neighbours": {"Cu": {"count": 2, "shortest_Å": 2.47, "mean_Å": 2.55}, "Ta": {"count": 7, "shortest_Å": 2.58, "mean_Å": 2.77}}, "charge_e": -0.9, "volume_Å³": 17.9, "moment_μB": 0.0, "atoms_near": "Cu 1.40 -0.02 -2.04; Ta 1.20 -0.89 2.10; Ta -1.71 0.15 -1.96; Cu -0.04 -2.01 -1.70; Ta 0.39 1.97 1.81; Ta -1.79 2.07 0.18; Ta -1.15 -2.50 0.86; Ta -1.77 -0.14 2.33; Ta 0.56 2.40 -1.68; Cu 2.82 -1.15 -0.37; Cu -3.19 -0.46 0.06; Cu 1.35 -3.04 0.06; Cu 3.08 0.73 1.24"}, "host_atoms_displaced_over_1_Å_at_the_start": {"Cu": 3}, "rise_in_the_cell's_pressure_on_insertion_GPa": 1.87, "estimated_change_at_a_relaxed_volume_eV": {"solution_energy": -0.08, "barrier": -0.02}, "at_the_top": {"neighbours": {"Cu": {"count": 5, "shortest_Å": 2.36, "mean_Å": 2.41}, "Ta": {"count": 3, "shortest_Å": 2.64, "mean_Å": 2.67}}, "charge_e": -0.44, "volume_Å³": 15.8, "moment_μB": 0.0, "atoms_near": "Cu 0.88 2.12 0.56; Cu -0.36 -0.87 -2.17; Cu 1.12 -2.00 0.64; Cu 1.26 0.95 -1.86; Cu 2.52 0.02 0.15; Ta -1.44 -1.48 1.64; Ta -1.90 1.25 -1.39; Ta 0.70 0.28 2.60; Cu -0.83 -2.91 -0.80; Cu -2.64 -1.38 -1.03; Ta 2.26 -2.01 -1.77; Cu -3.41 0.65 0.64"}, "moving_most_across_the_top": "the guest", "at_the_end": {"neighbours": {"Cu": {"count": 7, "shortest_Å": 2.47, "mean_Å": 2.52}, "Ta": {"count": 4, "shortest_Å": 2.74, "mean_Å": 2.9}}, "charge_e": -0.36, "volume_Å³": 15.8, "moment_μB": 0.0}, "jump_Å": 2.66, "neighbours_left_behind": 5, "other_atoms_that_moved_over_1_Å": ["Cu 2.7"], "band": [[0.0, 0.0], [0.1, 0.48], [0.4, 0.47], [0.6, 0.68], [0.8, 0.77], [0.8, 0.45], [0.3, 0.43], [1.3, 1.09], [1.8, 0.94], [2.3, 0.92], [2.7, 0.45]], "other_bands'_tops_eV": ["1.61", "1.62", "1.51 (unfinished)", "1.87 (unfinished)", "2.23 (unfinished)"], "moved_with_spin": false, "rise_in_the_cell's_pressure_from_start_to_top_GPa": 0.26}}], "run_times": ["a search for paths on the learned potential PET-MAD-S 1.6 (101 atoms): 2,462 s on 16 vCPUs (Intel Xeon).", "r²SCAN relaxations and elastic bands in our DFT code, for a guest in a void, 12 runs (101 atoms): 52 to 105 s each on one H100.", "searches for saddles and their ends with a learned potential, and not DFT, 6 runs (101 atoms): 61 to 173 s each on one shared H100.", "searches for lower electronic states, and single points in r²SCAN, PBEsol and RPBE, in our DFT code, 7 runs (100 to 101 atoms): 58 to 160 s each on one H100.", "r²SCAN relaxation of an element's crystal in our DFT code (2 atoms): 7 s on 8 vCPUs (AMD EPYC).", "PBEsol relaxation of an element's crystal in our DFT code (2 atoms): 6 s on 8 vCPUs (AMD EPYC).", "RPBE relaxation of an element's crystal in our DFT code (2 atoms): 7 s on 8 vCPUs (AMD EPYC).", "searches for lower electronic states, and single points in r²SCAN, PBEsol and RPBE, in our DFT code, 2 runs (100 atoms): 49 to 52 s each on one H200."]}